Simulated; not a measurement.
{"formula": "Sr2MgPd2", "space_group": "C2/m", "property": "electric field gradients and quadrupole couplings", "method": {"name": "r²SCAN", "program": "our DFT code", "known_error": "In our tests on 74 crystals, 83 quadrupole couplings of various elements lay typically 10% from the measured ones, and within 25% four times in five, though small ones can be far off."}, "notes": ["The gradients are for atoms at rest. Vzz is the tensor's principal value of largest size. A coupling is the size of eQVzz/h, for the isotope's tabulated quadrupole moment Q (Stone, IAEA, INDC(NDS)-0833, 2021). A site's number counts its element's sites in the structure's order."], "caution": "Some of these results are doubtful; see the notes after them.", "values": {"sites": {"Sr1": {"Vzz_1e21_V_per_m2": 5.86, "asymmetry": 0.57, "isotope": "87Sr", "quadrupole_coupling_size_MHz": 43.2, "highest_NQR_line_MHz": 7.01}, "Sr2": {"Vzz_1e21_V_per_m2": 2.47, "asymmetry": 0.13, "isotope": "87Sr", "quadrupole_coupling_size_MHz": 18.2, "highest_NQR_line_MHz": 3.03}, "Mg": {"Vzz_1e21_V_per_m2": 0.09, "asymmetry": 0.15, "Vzz_axis": "towards a neighbouring Pd", "isotope": "25Mg", "quadrupole_coupling_size_MHz": 0.423, "highest_NQR_line_MHz": 0.126}, "Pd1": {"Vzz_1e21_V_per_m2": -7.19, "asymmetry": 0.5, "isotope": "105Pd", "quadrupole_coupling_size_MHz": 115, "highest_NQR_line_MHz": 33.0}, "Pd2": {"Vzz_1e21_V_per_m2": 6.88, "asymmetry": 0.55, "isotope": "105Pd", "quadrupole_coupling_size_MHz": 110, "highest_NQR_line_MHz": 31.3}}}, "structure": {"cell": {"a": 12.448, "b": 4.361, "c": 11.193, "beta": 120.14}, "sites": [["Sr", "4i", 0.0156, 0, 0.1807], ["Sr", "4i", 0.1755, 0, 0.6067], ["Mg", "4i", 0.2797, 0, 0.1176], ["Pd", "4i", 0.3696, 0, 0.9396], ["Pd", "4i", 0.4978, 0, 0.622]], "relaxed_in": "r²SCAN", "starting_structure": "a calculated one from the Alexandria database"}, "ground_state": {"method": "r²SCAN", "program": "our DFT code", "energy_above_hull_meV_per_atom": 10, "magnetic_order": "none"}, "notes_on_the_results": {"notes": ["At Mg, a coarser mesh of k-points changes the gradient by 8%.", "The gradient at Pd1 and Pd2 is what is left of large parts that cancel. In our repeats of gradients over 0.3 × 10²¹ V/m² that passed our other checks, our DFT code's and VASP's sizes differed by over a quarter at 3 of 36 sites of Pd and 12 of 55 of Pt.", "At Sr1, Sr2, Pd1 and Pd2, a coarser mesh of k-points may change the gradient by up to a quarter, or by 0.04 × 10²¹ V/m² where it is small.", "The remaining notes are on the crystal's structure and ground state.", "Another structure of this formula, one built by analogy with a form of Ca₂MgPd₂, in space group Immm, lies 6 meV per atom below the crystal."]}, "run_times": {"this_property": ["Our DFT code, r²SCAN single point with electric field gradients, 2 runs (10 atoms): 36 s (750 k-points) and 39 s (1,701 k-points) on 16 vCPUs."]}}